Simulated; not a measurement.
{"formula": "LaGaO3", "space_group": "Pnma", "property": "point defect", "of": {"defect": "Si on Ga's site"}, "method": {"name": "DD-RSH-CAM supercell at one k-point, with the atoms held where r²SCAN left them after a search in PBEsol, and corrected for its size", "program": "VASP 6.6.1, with our DFT code for the band gap and the permittivities, and pydefect 0.10.1 for the correction", "known_error": "Seventeen donors' levels were 0.19 eV from measured ones on average, but the six deeper than 0.1 eV were 0.4 off and the worst 1.7."}, "notes": ["Charges from +1 to −1 were calculated, in a supercell of 80 atoms whose images lie 11.0 Å apart. There, at one mean-value k-point, away from Γ, VASP relaxed seven defect structures with PBEsol, and then, with r²SCAN, the best at each charge that the defect held. A relaxation stops, often at its first step in the second functional, once it is predicted to gain under 4 meV more in the first or 8 meV in the second, and that gain is counted. One that runs out of steps may have up to 50 meV left. The size correction (after Kumagai and Oba) uses a static permittivity of 25 to 31 by axis.", "Only the nearest neighbours are listed, so longer bonds may be left out.", "The remaining notes are on the crystal's structure and ground state.", "The gap in r²SCAN is typically 20 to 30% too narrow, by our tests."], "caution": "Some of these results are doubtful; see the notes after them.", "structure": {"cell": {"a": 5.501, "b": 7.782, "c": 5.523}, "sites": [["La", "4c", 0.0203, 0.25, 0.4947], ["Ga", "4a", 0, 0, 0], ["O", "4c", -0.0086, 0.25, 0.9307], ["O", "8d", 0.2262, 0.5371, 0.7267]], "relaxed_in": "r²SCAN", "starting_structure": "a measured one from the Crystallography Open Database"}, "values": {"host_band_gap_eV": 6.47, "stable_charges": [1, 0], "further_charges_may_be_stable": true, "transition_levels": [{"charges": "+1/0", "above_valence_band_eV": 6.47, "below_conduction_band_eV": 0.0, "kind": "shallow donor"}]}, "ground_state": {"method": "r²SCAN", "program": "our DFT code", "energy_above_hull_meV_per_atom": 0, "magnetic_order": "none"}, "notes_on_the_results": {"notes": ["VASP then ran DD-RSH-CAM on two of the defect's structures and on the perfect cell, with the atoms held. Those are the states that were stable in r²SCAN or might become so, and the hybrid hasn't tested any other charge. The valence-band top is the perfect cell's highest level, moved by r²SCAN's step from its k-point to the true top, and the gap of 6.5 eV is DD-RSH-CAM's by our DFT code. DD-RSH-CAM's share of exact exchange falls from 100% at short range to 22% at long range, which is the inverse of the crystal's electronic permittivity, and is half way between at 0.3 Å.", "As the Fermi level rises through the gap, the defect's charge goes from +1 to 0. (+1/0) is shallow: no deeper state of its electron was found, and a hydrogen-like model with a calculated band mass of 0.47 free-electron masses binds it by under 0.01 eV. No negative state was found to be stable in the gap.", "Counting from the valence-band top, the study from r²SCAN's energies, in HSE06's gap of 5.4 eV, has (+1/0) shallow, under 0.01 eV from the conduction-band bottom by a hydrogen-like model.", "At a charge of +1, it has 6 O at 1.83 Å, where Ga had 6 O at 1.98 Å.", "In DD-RSH-CAM some of the charge is in a band at a charge of 0, so that state is left out.", "At a charge of −1 the extra electrons spread widely from each of the search's usual starting structures that settled in PBEsol, whose conduction band lies too low. So three distorted starting structures were relaxed again at a k-point where that band lies 0.60 eV higher. None gave a settled structure with those electrons localised in the gap. A DX centre isn't ruled out.", "These further numbers aren't settled. A state at a charge of 0 isn't counted, since some of the charge is in a band. If it is counted, then by DD-RSH-CAM's own states, at +1 and 0, (+1/0) lies 0.04 eV below the conduction-band bottom. The energy of so spread an electron depends on the cell. At its one k-point, the perfect crystal's lowest empty level lies 0.59 eV above the conduction-band bottom, and the electron gains up to 0.39 eV by exchange with itself.", "A shallow level's depth isn't the hybrid's own, since the model takes its mass and permittivity from the study in r²SCAN. In our tests on nine oxides of Zn, Cd or main-group metals, DD-RSH-CAM's gap was always wider than the measured one, by 0.7 eV on average. So this gap may be too wide, and levels may lie nearer one edge or both than is given."]}, "run_times": {"this_property": ["Our DFT code, r²SCAN DFPT permittivity and Born charges with their ground state (20 atoms, 36 k-points, further k-points of its own for the field's response): 10 s on 16 vCPUs (AMD EPYC).", "Our DFT code, RPA@r²SCAN dielectric matrix at one q-point with its ground state (20 atoms, 2 k-points, 986 empty bands, 150 eV screening cutoff): 18 s on 16 vCPUs (AMD EPYC).", "Our DFT code, DD-RSH-CAM single point (20 atoms, 24 k-points): 72 s on 16 vCPUs (Intel Xeon).", "Our DFT code, DD-RSH-CAM's screened stand-in single point with band energies (20 atoms, 24 k-points, bands at 4 k-points): 4.3 min on 16 vCPUs (AMD EPYC).", "Our DFT code, r²SCAN single point (20 atoms, 36 k-points): 8 s on 4 vCPUs (AMD EPYC).", "Our DFT code, HSE06 single point with band energies (20 atoms, 24 k-points, bands at 4 k-points): 86 s on 16 vCPUs (AMD EPYC).", "Our DFT code, r²SCAN single point with band energies (20 atoms, 72 k-points, bands at 4 k-points): 15 s on 4 vCPUs (AMD EPYC).", "Our DFT code, r²SCAN DFPT Γ-point phonons, permittivity and Born charges with their ground state (20 atoms, 36 k-points, further k-points of its own for the field's response): 46 s on 16 vCPUs (AMD EPYC).", "pydefect, finite-size charge corrections, 10 runs: 2 to 3 s each on 4 vCPUs, summing to 21 s.", "Its runs, timed or not, include those on the perfect crystal, and the semilocal search for the defect's structures."]}}